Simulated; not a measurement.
{"formula": "TlCaYCl6", "space_group": "P-31c", "property": "spin–orbit splittings at the band edges", "method": {"name": "r²SCAN with spin–orbit coupling", "program": "dft", "known_error": "In our tests on 11 semiconductors with no atom heavier than tellurium, r²SCAN's split-off energies were typically 5% under the measured ones (in Carrier and Wei, arXiv:cond-mat/0403409), while its gaps are usually too narrow, and its spin splittings have had only one test against measurement (Sakano et al., arXiv:1205.3005)."}, "notes": ["The bands, and so the gap, were made self-consistent with spin–orbit coupling, with no atom moved.", "The crystal has an inversion, which with time reversal keeps every level twofold, so no band's spins are split.", "Coordinates of k are in the reciprocal axes of the conventional cell.", "The remaining notes are on the crystal's structure and ground state.", "The gap of a halide in r²SCAN+rVV10 is typically 25 to 35% too narrow, by our tests.", "With spin–orbit coupling a gap in r²SCAN+rVV10 is usually too narrow, so it needn't be nearer the real one than the gap without."], "structure": {"cell": {"a": 7.049, "c": 13.016}, "sites": [["Tl", "2b", 0, 0, 0], ["Ca", "2c", "1/3", "2/3", 0.25], ["Y", "2d", "2/3", "1/3", 0.25], ["Cl", "12i", 0.0091, 0.3795, 0.6339]], "relaxed_in": "r²SCAN+rVV10", "starting_structure": "a calculated one from the Alexandria database"}, "values": {"r²SCAN_gap_without_the_coupling_eV": 4.64, "r²SCAN_gap_with_the_coupling_eV": 4.43, "valence_top_at": "Γ", "conduction_bottom_at": "near k = (0.33, 0.33, 0.25)", "valence_spin_splitting_meV": 0, "valence_spin_splitting_coefficient_α_eV_Å": 0, "conduction_spin_splitting_meV": 0, "conduction_spin_splitting_coefficient_α_eV_Å": 0}, "ground_state": {"method": "r²SCAN+rVV10", "program": "dft", "energy_above_hull_meV_per_atom": 33, "magnetic_order": "none"}, "notes_on_the_results": {"notes": ["Without the coupling, neither edge is a threefold level that lies clear of the other bands, so no split-off energy is given."]}, "run_times": {"this_property": ["r²SCAN single point, 2 runs (18 atoms): 10 s (32 k-points) and 15 s (75 k-points) on 4 vCPUs.", "r²SCAN single point with band energies (18 atoms, 32 k-points, bands at 25 k-points): 7 s on 16 vCPUs (AMD EPYC).", "r²SCAN single point with band energies (18 atoms, 32 k-points, bands at 9 k-points): 12 s on 4 vCPUs (Intel Xeon).", "r²SCAN+SOC single point with band energies (18 atoms, 32 k-points, with a search for the band edges over many further k-points): 14 s on 16 vCPUs (AMD EPYC).", "Together these used 8.1 vCPU-minutes."]}}